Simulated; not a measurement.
{"formula": "Rh7Sn", "space_group": "Fm-3m", "property": "plasma frequency and Fermi velocity", "method": {"name": "r²SCAN", "program": "The DFT code and BoltzTraP2 26.3.1", "known_error": "In our tests on 28 metals, its plasma frequencies missed the measured ones by 13% in the median and were mostly too high, most of all in the magnets Fe and FeSn, at 1.7 and 2.6 times the measured."}, "notes": ["BoltzTraP2 interpolated the bands from 969 irreducible k-points. The sums over the Fermi surface are at 300 K, without spin–orbit coupling. The plasma frequency is Drude's, unscreened. All electrons are taken to have one mean free path λ, which isn't calculated. Correlations that make electrons heavier are left out."], "values": {"plasma_frequency_eV": 6.71, "rms_fermi_velocity_1e5_m_per_s": 5.04, "resistivity_times_mean_free_path_1e-16_ohm_m2": 5.76}, "structure": {"cell": {"a": 7.72}, "sites": [["Rh", "4a", 0, 0, 0], ["Rh", "24d", 0, 0.25, 0.25], ["Sn", "4b", 0.5, 0.5, 0.5]], "relaxed_in": "r²SCAN", "starting_structure": "a calculated one from the Alexandria database"}, "ground_state": {"method": "r²SCAN", "program": "dft", "energy_above_hull_meV_per_atom": 8, "magnetic_order": "none"}, "run_times": {"this_property": ["r²SCAN single point with band energies, 3 runs (8 atoms, 7×7×7 k-mesh): from 7 s (bands at 35 k-points) to 11 s (bands at 165 k-points) on 4 vCPUs (AMD EPYC), summing to 28 s.", "r²SCAN single point with band energies, 6 runs (8 atoms, 7×7×7 k-mesh): from 7 s (bands at 320 k-points) to 13 s (bands at 969 k-points) on 16 vCPUs (AMD EPYC), summing to 56 s.", "BoltzTraP2, band interpolation and Boltzmann transport, 5 runs (8 atoms, 13 bands): from 12 s (35 irreducible k-points) to 46 s (969 irreducible k-points) on 4 vCPUs (Intel Xeon), summing to 2.0 min.", "Together these used 25 vCPU-minutes."]}}